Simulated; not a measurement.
{"formula": "WMoSe4", "space_group": "Cmm2", "property": "point defect", "of": {"defect": "Re on Mo's site"}, "method": {"name": "HSE06 supercell at one k-point, with the atoms held where r²SCAN+rVV10 left them after a search in PBEsol, and corrected for its size", "program": "VASP 6.6.1, with our DFT code for the band gap and the permittivities, and pydefect 0.10.1 for the correction", "known_error": "Twenty donors' levels were 0.13 eV from measured ones on average, but the eight deeper than 0.1 eV were 0.3 off and the worst 1.2."}, "notes": ["Charges from +3 to −1 were calculated, in a supercell of 48 atoms whose images lie 10.1 Å apart. There, at one mean-value k-point, away from Γ, VASP relaxed 14 defect structures with PBEsol, and then, with r²SCAN+rVV10, the best at each charge that the defect held. A relaxation stops, often at its first step in the second functional, once it is predicted to gain under 4 meV more in the first or 8 meV in the second, and that gain is counted. One that runs out of steps may have up to 50 meV left. The size correction (after Kumagai and Oba) uses a static permittivity of 6.2 to 15.4 by axis."], "caution": "Some of these results are doubtful; see the notes after them.", "values": {"stable_charges": null, "transition_levels": null}, "structure": {"cell": {"a": 3.311, "b": 13.329, "c": 5.713}, "sites": [["W", "2a", 0, 0, 0], ["Mo", "2b", 0, 0.5, 0.4978], ["Se", "4e", 0, 0.1247, 0.3323], ["Se", "4e", 0, 0.3756, 0.8327]], "relaxed_in": "r²SCAN+rVV10", "starting_structure": "a calculated one from the Open Quantum Materials Database"}, "ground_state": {"method": "r²SCAN+rVV10", "program": "our DFT code", "energy_above_hull_meV_per_atom": 6, "magnetic_order": "none"}, "notes_on_the_results": {"notes": ["VASP then ran HSE06 on three of the defect's structures and on the perfect cell, with the atoms held. Those are the states that were stable in r²SCAN or might become so, and the hybrid hasn't tested any other charge. The valence-band top is the perfect cell's highest level, moved by r²SCAN's step from its k-point to the true top, and the gap of 1.5 eV is HSE06's by our DFT code. These values leave out spin–orbit coupling, which narrows the ground state's gap by 0.04 eV.", "Its levels in HSE06 aren't settled, since not every run finished soundly.", "Counting from the valence-band top, the study from r²SCAN+rVV10's energies, in the same gap, has (+1/0) at 1.30 eV.", "These further numbers aren't settled. HSE06 has only a state at a charge of +1, and so no level.", "The remaining notes are on the crystal's structure and ground state.", "Another structure of this formula, one from the Materials Project in space group P-6m2, lies 5 meV per atom below the crystal.", "At its size, the gap in r²SCAN+rVV10 is typically 20 to 40% too narrow, by our tests, and can be under half the real one."]}, "run_times": {"this_property": ["Our DFT code, r²SCAN single point, 2 runs (6 atoms): 8 s (80 k-points) and 12 s (360 k-points) on 4 vCPUs (AMD EPYC).", "Our DFT code, r²SCAN single point with band energies, 4 runs (6 atoms): from 9 s (80 k-points, bands at 10 k-points) to 15 s (80 k-points, bands at 100 k-points) on 4 vCPUs (AMD EPYC), summing to 47 s.", "Our DFT code, HSE06 single point with band energies (6 atoms, 144 k-points, bands at 4 k-points): 81 s on 16 vCPUs (AMD EPYC).", "Our DFT code, r²SCAN DFPT Γ-point phonons, permittivity and Born charges with their ground state (6 atoms, 144 k-points, further k-points of its own for the field's response): 37 s on 16 vCPUs (AMD EPYC).", "pydefect, finite-size charge corrections, 14 runs: 2 to 3 s each on 4 vCPUs (AMD EPYC), summing to 31 s.", "Its runs, timed or not, include those on the perfect crystal, and the semilocal search for the defect's structures."]}}